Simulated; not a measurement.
{"material": "amorphous SiO₂/largely crystalline HfO₂ with an oxide layer of 75% Tb and 25% Mg", "family": "dipole layers between amorphous silica and largely crystalline hafnia", "design": {"dopant": "Tb", "codopant": "Mg", "share": 25}, "added_cations_1e14_per_cm2": {"Mg": 1.81, "Tb": 5.44}, "method": "Learned potentials made this structure. NEP89 quenched the two films, and PET-MAD relaxed them, and then, with every mass set to 25 u, melted the middle of the stack at 5000 K, held it at 3200 K for 4.5 ps, cooled it to 1400 K in 9 ps and then to 100 K, and relaxed it. r²SCAN in our DFT code at 500 eV (PAW, Γ point, dipole correction) then relaxed it for up to 12 steps, towards 0.12 eV/Å. Atoms tagged 0 stayed where the potentials put them, and those tagged 2 moved as one body. The undoped stacks' and crystalline oxides' values were calculated beforehand in our DFT code, with the same PAW files. A threshold shift is the vacuum step of a blank, which is the same stack with a layer of HfO₂, less this stack's. The learned potential is poor for open 4f shells, so it melted Y in place of Tb, and only the DFT relaxation tells the two apart. There Tb is trivalent, with its 4f electrons held in the core, so their levels are left out of the gap.", "check_against_measurements": "This method missed its check: for six elements, differences between mean shifts were 0.32 V off, where 0.25 was allowed and predicting no change gives 0.44. That supports a large change's direction, and not its size. The other quantities are unchecked. No measured shift was compared for Tb.", "limits": "There is no silicon channel, gate metal or fixed charge, and the layer was put at the interface by hand. The potentials have no explicit long-range electrostatics. PET-MAD's energies favour large dipoles more than r²SCAN's do, so it probably exaggerates differences between layers. The slab's free faces can set its gap. The melt's height is fixed by an assumed volume for each oxide, which the added thickness mostly repeats.", "note": "This is one small glass. Its step scatters from glass to glass by 0.6 to 1.2 V, depending on the layer, so only the mean of many is a prediction. A state's shares are as our DFT code divides it among the atoms, and another division would give other shares.", "caution": "Some of these results are doubtful; see the notes after them.", "zero_of_the_shifts": "The blank only adds HfO₂ to HfO₂, which should shift nothing, yet its vacuum step lies 0.26 ± 0.05 V from that of the stack with no layer, for an unknown cause. So the zero of these shifts is unsure by about that much, and those from the blank were mostly more negative than the measured ones.", "threshold_shift_of_all_cells_V": {"mean": -0.389, "standard_error": 0.071, "cells": 128, "mean_from_the_stack_with_no_layer": -0.124}, "r2SCAN": {"vacuum_step_hafnia_less_silica_eV": -2.014, "slab_gap_eV": 3.743, "highest_filled_state_shares": {"Si": 0.03, "O": 0.95, "Hf": 0.0, "Mg": 0.01, "Tb": 0.01}, "lowest_empty_state_shares": {"Si": 0.0, "O": 0.39, "Hf": 0.61, "Mg": 0.0, "Tb": 0.0}, "threshold_shift_V": 0.235, "largest_force_left_eV_per_angstrom": 0.681, "dopants": {"Mg": {"effective_coordination_number": 3.78, "oxygen_bond_angstrom": 1.987, "share_of_its_oxygens_on_Si": 0.67, "share_of_its_oxygens_on_Hf": 0.33}, "Tb": {"effective_coordination_number": 5.54, "oxygen_bond_angstrom": 2.29, "share_of_its_oxygens_on_Si": 0.5, "share_of_its_oxygens_on_Hf": 0.58}}, "Si_O_Si_bridges": 39, "oxygens_on_one_Si": 18, "O_O_bonds": 0}, "structure_from_the_learned_potentials": {"cell_angstrom": [10.5, 10.5, 29.0], "elements": "Si O O Si O O O O O O O O O O Si O O O O Si O Si O Si O O O Si O O Si O Si Si O O O O O Si O O Si Si Si Si Si O O O O O O Si Si O O O Si Si Si Si O O O O O O Si Si O O O O O Hf O O Hf Hf O O O Hf Hf O Hf O Hf O O Hf O O O O O O O O O O Hf Hf O Hf O Hf Hf Hf O O Hf O O O O O O O O Hf O O O O O O Hf O O Hf O Hf Hf O Hf O Hf Hf Hf O O O Mg O Tb O Tb O O O O O O O Tb O Tb Tb Tb Mg O", "tags": "0110000011001011011111110101001001100110111010111110011011000011000001101222211212122212221112222212212111211111211122111211212112221111222121221111111111111111111", "positions_angstrom": [[5.218, 5.362, 8.004], [1.183, 6.208, 11.877], [7.94, 3.745, 9.378], [4.324, 3.213, 6.115], [1.137, 1.319, 5.931], [6.629, 0.207, 6.134], [0.399, 10.289, 8.085], [4.559, 6.758, 7.445], [1.664, 5.329, 9.372], [2.608, 6.291, 14.098], [2.836, 3.386, 5.473], [2.194, 7.564, 6.661], [0.793, 7.905, 9.827], [7.838, 1.337, 8.251], [1.476, 3.696, 9.187], [9.673, 5.803, 10.106], [4.456, 1.588, 6.244], [9.486, 9.643, 10.058], [2.684, 8.763, 11.947], [8.787, 9.969, 14.029], [5.262, 5.506, 9.606], [4.12, 10.103, 9.348], [3.0, 0.694, 9.657], [2.381, 1.471, 10.922], [0.028, 6.51, 5.513], [9.502, 10.31, 12.592], [10.154, 7.907, 7.666], [0.724, 6.354, 10.292], [5.563, 3.87, 5.239], [4.366, 4.037, 7.538], [0.094, 3.29, 19.002], [4.326, 9.26, 6.293], [7.028, 4.199, 5.941], [9.289, 4.594, 9.06], [9.136, 5.701, 14.531], [3.38, 8.829, 8.657], [7.637, 2.713, 6.149], [4.888, 9.786, 10.761], [2.23, 2.994, 10.416], [1.472, 2.885, 6.21], [3.75, 5.25, 11.82], [4.708, 9.491, 13.303], [4.258, 8.718, 11.909], [0.607, 7.782, 6.343], [2.396, 5.38, 12.719], [0.201, 0.11, 6.464], [9.863, 0.346, 11.124], [5.093, 7.397, 11.553], [2.936, 5.672, 17.56], [7.228, 10.431, 13.894], [1.726, 1.078, 17.538], [1.792, 2.91, 7.801], [9.182, 0.542, 6.152], [5.163, 5.803, 11.217], [7.759, 2.119, 9.7], [9.522, 5.233, 7.562], [6.453, 1.829, 10.577], [0.947, 0.757, 11.262], [10.381, 8.952, 8.898], [7.81, 1.194, 6.649], [5.103, 0.162, 6.685], [3.623, 8.076, 7.232], [10.394, 3.442, 9.297], [8.988, 1.617, 10.677], [5.194, 0.178, 8.293], [0.514, 9.245, 5.629], [6.644, 5.122, 7.236], [0.252, 3.848, 5.737], [9.777, 5.136, 5.975], [5.528, 2.626, 15.22], [1.889, 3.964, 13.184], [8.309, 4.967, 5.253], [0.143, 1.808, 19.634], [5.384, 8.466, 21.936], [5.385, 5.747, 21.752], [1.887, 7.001, 23.333], [1.886, 5.748, 21.752], [8.966, 8.356, 14.259], [8.901, 5.7, 19.422], [5.382, 1.746, 23.325], [7.108, 9.987, 20.101], [3.632, 0.453, 23.69], [1.416, 3.786, 18.267], [7.133, 9.583, 22.222], [0.134, 4.338, 22.239], [1.881, 3.221, 21.943], [3.847, 8.449, 18.354], [7.131, 2.893, 23.759], [8.881, 1.746, 23.328], [8.884, 3.224, 21.946], [6.391, 6.085, 15.069], [1.924, 0.406, 19.439], [7.35, 1.965, 19.43], [7.133, 8.147, 23.756], [1.877, 0.497, 21.738], [8.888, 5.752, 21.758], [8.881, 0.499, 21.739], [1.886, 8.468, 21.935], [1.846, 9.068, 18.182], [0.132, 2.892, 23.761], [5.382, 0.495, 21.738], [5.04, 1.112, 15.35], [3.634, 4.336, 22.232], [0.981, 0.226, 15.814], [0.076, 4.458, 20.17], [5.191, 5.752, 19.646], [3.636, 8.149, 23.754], [2.029, 5.611, 19.371], [8.182, 6.817, 15.868], [7.025, 3.535, 17.966], [5.368, 9.973, 18.03], [3.637, 4.441, 20.056], [5.385, 6.999, 23.334], [8.936, 10.013, 18.101], [5.726, 7.493, 18.84], [3.469, 1.751, 19.545], [7.131, 0.451, 23.695], [3.637, 5.704, 23.707], [3.676, 9.808, 19.994], [5.39, 4.75, 17.925], [6.885, 3.216, 15.944], [3.635, 9.584, 22.218], [7.104, 4.783, 19.991], [3.447, 7.019, 19.749], [7.135, 5.704, 23.712], [4.189, 8.098, 16.401], [8.885, 8.47, 21.944], [0.329, 6.68, 19.187], [8.859, 0.698, 19.711], [5.384, 3.22, 21.94], [0.142, 5.705, 23.715], [1.881, 1.746, 23.326], [10.102, 7.59, 16.572], [5.328, 0.894, 19.52], [7.136, 8.839, 18.382], [0.13, 9.792, 20.073], [0.136, 9.586, 22.22], [0.129, 0.451, 23.695], [8.887, 7.003, 23.34], [10.385, 8.438, 18.364], [7.134, 4.338, 22.237], [7.205, 8.542, 16.427], [3.632, 2.893, 23.756], [0.139, 8.149, 23.754], [2.447, 10.132, 13.314], [9.608, 0.295, 15.186], [0.454, 7.263, 14.412], [5.448, 2.208, 17.98], [7.318, 4.648, 13.727], [8.553, 7.659, 19.233], [8.014, 5.662, 17.565], [3.361, 1.369, 12.232], [6.447, 5.221, 11.951], [9.168, 3.608, 18.336], [2.002, 1.179, 14.549], [4.161, 3.548, 15.532], [5.744, 0.964, 12.378], [1.498, 9.108, 14.814], [5.584, 9.57, 15.35], [3.52, 3.218, 17.807], [4.169, 5.992, 15.741], [2.997, 2.641, 13.868], [5.857, 2.855, 13.623]]}, "structure_after_r2SCAN": {"cell_angstrom": [10.5, 10.5, 29.0], "elements": "Si O O Si O O O O O O O O O O Si O O O O Si O Si O Si O O O Si O O Si O Si Si O O O O O Si O O Si Si Si Si Si O O O O O O Si Si O O O Si Si Si Si O O O O O O Si Si O O O O O Hf O O Hf Hf O O O Hf Hf O Hf O Hf O O Hf O O O O O O O O O O Hf Hf O Hf O Hf Hf Hf O O Hf O O O O O O O O Hf O O O O O O Hf O O Hf O Hf Hf O Hf O Hf Hf Hf O O O Mg O Tb O Tb O O O O O O O Tb O Tb Tb Tb Mg O", "tags": "0110000011001011011111110101001001100110111010111110011011000011000001101222211212122212221112222212212111211111211122111211212112221111222121221111111111111111111", "positions_angstrom": [[5.218, 5.362, 8.004], [1.14, 6.171, 11.798], [7.9, 3.754, 9.363], [4.324, 3.213, 6.115], [1.137, 1.319, 5.931], [6.629, 0.207, 6.134], [0.399, 10.289, 8.085], [4.559, 6.758, 7.445], [1.626, 5.348, 9.303], [2.508, 6.212, 13.961], [2.836, 3.386, 5.473], [2.194, 7.564, 6.661], [0.769, 7.916, 9.831], [7.838, 1.337, 8.251], [1.439, 3.714, 9.154], [9.631, 5.81, 10.074], [4.456, 1.588, 6.244], [9.399, 9.63, 9.995], [2.506, 8.783, 11.752], [8.624, 9.884, 13.889], [5.206, 5.43, 9.587], [4.073, 10.134, 9.296], [2.941, 0.729, 9.548], [2.286, 1.469, 10.815], [0.028, 6.51, 5.513], [9.438, 10.281, 12.52], [10.154, 7.907, 7.666], [0.682, 6.353, 10.224], [5.563, 3.87, 5.239], [4.366, 4.037, 7.538], [-0.311, 3.258, 18.613], [4.326, 9.26, 6.293], [7.028, 4.199, 5.941], [9.252, 4.59, 9.041], [9.087, 5.66, 14.362], [3.38, 8.829, 8.657], [7.637, 2.713, 6.149], [4.796, 9.793, 10.711], [2.179, 3.014, 10.389], [1.472, 2.885, 6.21], [3.712, 5.103, 11.796], [4.533, 9.393, 13.17], [4.075, 8.69, 11.771], [0.607, 7.782, 6.343], [2.315, 5.271, 12.62], [0.201, 0.11, 6.464], [9.767, 0.336, 11.052], [4.843, 7.352, 11.384], [2.613, 5.639, 17.216], [7.086, 10.394, 13.748], [1.517, 1.304, 17.25], [1.792, 2.91, 7.801], [9.182, 0.542, 6.152], [5.069, 5.768, 11.166], [7.688, 2.132, 9.672], [9.522, 5.233, 7.562], [6.361, 1.846, 10.504], [0.857, 0.74, 11.151], [10.381, 8.952, 8.898], [7.81, 1.194, 6.649], [5.103, 0.162, 6.685], [3.623, 8.076, 7.232], [10.361, 3.444, 9.286], [8.901, 1.629, 10.668], [5.194, 0.178, 8.293], [0.514, 9.245, 5.629], [6.644, 5.122, 7.236], [0.252, 3.848, 5.737], [9.777, 5.136, 5.975], [5.308, 2.663, 14.9], [1.689, 3.894, 13.061], [8.309, 4.967, 5.253], [-0.108, 1.866, 19.416], [4.969, 8.54, 21.548], [4.97, 5.821, 21.364], [1.472, 7.076, 22.946], [1.471, 5.822, 21.364], [8.744, 8.26, 14.03], [8.516, 5.85, 19.161], [4.967, 1.82, 22.937], [6.72, 10.098, 19.751], [3.217, 0.527, 23.302], [0.925, 3.886, 17.833], [6.718, 9.658, 21.834], [-0.281, 4.413, 21.852], [1.466, 3.295, 21.555], [3.461, 8.537, 17.985], [6.716, 2.968, 23.372], [8.466, 1.82, 22.94], [8.469, 3.299, 21.559], [6.318, 5.983, 14.831], [1.566, 0.53, 19.117], [6.781, 2.064, 19.293], [6.718, 8.222, 23.368], [1.462, 0.572, 21.351], [8.473, 5.826, 21.37], [8.466, 0.573, 21.351], [1.471, 8.542, 21.548], [1.421, 9.302, 17.656], [-0.283, 2.967, 23.373], [4.967, 0.569, 21.35], [4.772, 1.155, 14.851], [3.219, 4.41, 21.844], [0.821, 0.06, 15.696], [-0.42, 4.484, 19.732], [4.76, 5.812, 19.244], [3.22, 8.224, 23.367], [1.6, 5.651, 18.958], [8.036, 6.809, 15.587], [6.668, 3.55, 17.696], [4.998, 10.051, 17.641], [3.214, 4.518, 19.676], [4.97, 7.074, 22.947], [8.516, 10.134, 17.81], [5.32, 7.59, 18.554], [3.113, 1.853, 19.275], [6.716, 0.526, 23.307], [3.222, 5.779, 23.319], [3.266, 9.868, 19.62], [5.101, 4.874, 17.521], [6.646, 3.17, 15.693], [3.22, 9.659, 21.83], [6.703, 4.868, 19.63], [2.988, 7.099, 19.31], [6.72, 5.779, 23.324], [3.915, 8.107, 16.109], [8.47, 8.545, 21.556], [-0.042, 6.828, 18.956], [8.458, 0.932, 19.312], [4.969, 3.294, 21.552], [-0.273, 5.78, 23.327], [1.466, 1.82, 22.939], [9.888, 7.619, 16.338], [4.943, 0.985, 19.175], [6.745, 8.929, 18.082], [-0.247, 9.873, 19.716], [-0.279, 9.66, 21.832], [-0.286, 0.526, 23.307], [8.472, 7.077, 22.952], [9.988, 8.548, 18.072], [6.719, 4.413, 21.849], [6.953, 8.471, 16.183], [3.217, 2.968, 23.368], [-0.276, 8.223, 23.366], [2.166, 10.115, 13.101], [9.433, 0.124, 15.115], [0.35, 7.156, 14.122], [5.055, 2.266, 17.605], [7.338, 4.532, 13.519], [8.147, 7.753, 18.909], [7.924, 5.505, 17.296], [3.222, 1.314, 12.141], [6.419, 5.348, 11.869], [8.724, 3.039, 17.987], [1.756, 1.082, 14.41], [3.932, 3.54, 15.224], [5.583, 0.943, 12.282], [1.324, 9.011, 14.573], [5.354, 9.604, 15.14], [3.053, 3.199, 17.404], [4.098, 5.965, 15.527], [2.77, 2.53, 13.738], [5.729, 2.932, 13.345]]}, "notes_on_the_results": {"known_limit": "Where our DFT code holds a lanthanide's 4f shell in the core, it uses pslibrary's PAW files with an added f projector. That projector was set by agreement with VASP, so a repeat in VASP isn't wholly independent. "}, "run_times": ["melt and quench of 2 cells with the learned potential PET-MAD, 64 runs (163 atoms): 2,876 to 5,284 s each on 4 vCPUs (AMD EPYC, Intel Xeon).", "r²SCAN relaxation in our DFT code, 128 runs (163 atoms): 132 to 1,214 s each on 16 vCPUs (AMD EPYC, Intel Xeon).", "HSE06 single point in our DFT code, 4 runs (163 atoms): 536 to 1,090 s each on 16 vCPUs (AMD EPYC, Intel Xeon)."]}